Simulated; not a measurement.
{"formula": "CaFe4(PO4)4", "space_group": "P-1", "property": "refractive index and optical absorption", "method": {"name": "r²SCAN+U by independent particles, moved to HSE06's gap, without excitons, local fields, phonons or spin–orbit coupling", "program": "dft", "known_error": "We have no test on magnets, and in our tests on 54 other crystals with direct gaps over 1.2 eV, it missed the refractive index measured below the gap by 3% on average."}, "notes": ["In a magnet one shift for all transitions is crude, and those within an ion's own shell, which colour many such crystals, are missing.", "The onsets share the error of HSE06's gap. In our tests on 44 magnetic insulators of 3d metals, HSE06 missed the measured gap, mostly an edge of absorption, by 0.7 eV on average, and was usually too wide.", "The remaining notes are on the crystal's structure and ground state.", "In our tests on oxides, the gap in r²SCAN with a U missed measured ones by 0.5 eV on average, and was about as often too wide as too narrow.", "r²SCAN+U can choose the wrong magnetic order, or give one to a crystal that really has none."], "caution": "Some of these results are doubtful; see the notes after them.", "values": {"refractive_index_at_long_wavelengths": 1.73, "electronic_permittivity": 2.99, "refractive_index_at_589_nm": 1.77, "refractive_index_at_589_nm_by_polarisation": {"at 29° from c": 1.73, "at 38° from a": 1.79, "at 52° from a": 1.8}, "birefringence_at_long_wavelengths": 0.055, "birefringence_at_589_nm": 0.075, "abbe_number": null, "onset_of_direct_absorption_at_1_per_μm_eV": 2.23, "onset_above_band_gap_eV": 0.54, "onset_of_direct_absorption_at_10_per_μm_eV": 3.58, "direct_absorption_at_589_nm_per_μm": 0.42, "efficiency_of_an_ideal_solar_cell_0.5_μm_thick_by_direct_absorption_percent": 9.7}, "structure": {"cell": {"a": 5.398, "b": 7.743, "c": 8.493, "alpha": 81.75, "beta": 88.9, "gamma": 74.87}, "sites": [["Ca", "1a", 0, 0, 0], ["Fe", "2i", 0.1346, 0.2783, 0.4708], ["Fe", "2i", 0.4293, 0.3232, 0.9602], ["P", "2i", 0.1369, 0.6473, 0.201], ["P", "2i", 0.295, 0.8596, 0.6846], ["O", "2i", 0.0643, 0.5711, 0.3702], ["O", "2i", 0.0835, 0.757, 0.6845], ["O", "2i", 0.1101, 0.275, 0.9029], ["O", "2i", 0.1873, 0.0559, 0.6081], ["O", "2i", 0.2677, 0.8012, 0.198], ["O", "2i", 0.3292, 0.5018, 0.1247], ["O", "2i", 0.3574, 0.8613, 0.8602], ["O", "2i", 0.4753, 0.2392, 0.4044]], "relaxed_in": "r²SCAN+U (U = 2.5 eV on Fe)", "starting_structure": "a calculated one from the Materials Project"}, "ground_state": {"method": "r²SCAN+U", "program": "dft", "energy_above_hull_meV_per_atom": 71, "magnetic_order": "antiferromagnetic"}, "notes_on_the_results": {"notes": ["Every transition is moved up by 0.56 eV, which makes the least direct gap 1.70 eV, as in HSE06. That is also its band gap, to within 0.02 eV.", "The transition across r²SCAN+U's least direct gap is forbidden or nearly so: its Kane energy 2|p|²/m is under 0.01 eV. No transition at that point up to 3.0 eV higher has a mean Kane energy of 1 eV.", "Direct absorption that is under 1 per μm, but can still matter in a thick piece, begins at the least direct gap of 1.70 eV.", "Some polarisation reaches 1 per μm at 1.76 eV, but from 2.87 to 3.17 eV none does, and only at 3.52 eV do they all. The first polarisation lies at 8° from c and the last at 40° from c, 35° apart. In between, the strongest absorption falls back to 0.00 per μm, at 2.48 eV.", "Up to 9 eV, the mean ε₂, smoothed by 0.1 eV, has peaks of 1.2 at 3.6 eV, 1.8 at 4.3 eV and 1.1 at 6.6 eV.", "Light of 589 nm lies above the direct gap, so the index there is the real part of a complex one, which we haven't tested and which can change fast with the wavelength. The mean index rises by 0.0599 from 656 to 486 nm, for an Abbe number of 12.9, which doesn't count, since the crystal absorbs at or near those wavelengths.", "Sunlight (AM1.5G) offers 22.8 mA/cm² above the band gap of 1.69 eV, of which a film 500 nm thick on a mirror, with no reflection at its front, absorbs 7.7. With only the radiative loss of a perfect absorber with that gap, a film's efficiency would be 9.7%.", "A weaker band lies below the main absorption, and the onset at 1 per μm may be either's.", "The remaining notes are on the crystal's structure and ground state.", "The crystal's relaxation began in space group P1 with 25 atoms in the primitive cell, and ended within 0.03 Å of the higher symmetry of space group P-1."]}, "run_times": {"this_property": ["HSE06 single point with band energies (50 atoms, 16 k-points, bands at 4 k-points, spin-polarised): 3.0 min on 32 vCPUs (Intel Xeon).", "r²SCAN+U single point with independent-particle optics (50 atoms, 56 k-points, 28-point k-mesh for the optics, 386 bands, k·p interpolation between the k-points, spin-polarised): 4.6 min on 16 vCPUs (Intel Xeon).", "r²SCAN+U single point with independent-particle optics (50 atoms, 56 k-points, 1 k-point for the optics, 113 empty bands, spin-polarised): 7.9 min on 16 vCPUs (Intel Xeon).", "Together these used 4.9 vCPU-hours."]}}